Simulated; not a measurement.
{"material": "Zn(0001) on TaSi₂(10−11) (C40 structure)", "family": "metal films on silicides and a germanide", "design": {"metal": "Zn(0001)", "substrate": "TaSi2(10-11)"}, "interface": "Zn(0001) on TaSi₂(10−11) (C40 structure)", "metal_structure": "hcp", "model": "A clean film on a clean face, at 0 K. It is strained to a common cell with at least six of its atoms to a layer, and never to a smaller one or a multiple of that, even where the two lattices match, so it usually meets the face at many different sites. The work of adhesion is the work to part them, or twice the metal's surface energy if that is less. The contact angle follows from it by the Young–Dupré equation.", "method": "r²SCAN+rVV10 with PAW at 450 eV, in the DFT code. The learned potential PET-MAD searched for the face's reconstruction and the film's placing, and DFT relaxed the lowest that it found, with the ceramic's lower half held and the film's outer layers rigid. There is no dipole correction. Each material's crystal and surface energy, and an insulator's band edges, were calculated once beforehand, and aren't among this design's timed runs.", "check_against_measurements": {"summary": "No measurement of wetting was found for these crystals, so the values are unchecked. On insulating oxides and halides, the same method's changes were 0.73 J/m² off, against 0.84 for predicting none.", "properties": {}}, "caution": "Some of these results are doubtful; see the notes after them.", "work_of_adhesion_J_per_m2": 1.15, "work_to_part_J_per_m2": 2.06, "work_to_part_before_sides_relax_J_per_m2": 2.92, "work_to_part_by_PET_MAD_J_per_m2": 1.9, "given_back_as_sides_relax_J_per_m2": {"film": 0.78, "ceramic": 0.08}, "contact_angle_degrees": 0, "metal_surface_energy_J_per_m2": 0.58, "ceramic_surface_energy_mean_of_both_faces_J_per_m2": 2.44, "first_layer_above_highest_ceramic_atom_angstrom": 1.47, "first_layer_to_nearest_ceramic_atom": {"Zn–Si": {"least_angstrom": 2.4, "mean_angstrom": 2.66, "film_atoms": 12, "film_atoms_near_the_least": 8, "near_means_within_angstrom": 0.35}, "Zn–Ta": {"least_angstrom": 2.67, "mean_angstrom": 2.85, "film_atoms": 12, "film_atoms_near_the_least": 10, "near_means_within_angstrom": 0.35}}, "in_the_top_angstrom_of_a_cell_of_the_bare_face": "2 Si and 1 Ta", "area_angstrom2": 73.9, "film_principal_strains": [0.0333, 0.0038], "angle_as_laid_between_film_shortest_in_plane_bond_and_face_shortest_repeat_degrees": 14.0, "k_mesh": [3, 3, 1], "crystals": ["TaSi₂ is indexed in P6422, with a = 4.767 Å, c = 6.556 Å, as DFT relaxed it. It started from the Crystallography Open Database's entry 1532207, which PET-MAD relaxed first."], "structure_relaxed_by_PET_MAD": {"cell_angstrom": [[-8.105, 0.0, 0.0], [2.803, -9.112, 0.0], [0.0, 0.0, 29.586]], "elements": ["Si", "Si", "Si", "Si", "Si", "Si", "Si", "Si", "Ta", "Ta", "Ta", "Ta", "Ta", "Ta", "Si", "Si", "Si", "Si", "Si", "Si", "Si", "Si", "Si", "Si", "Si", "Si", "Ta", "Ta", "Ta", "Ta", "Ta", "Ta", "Si", "Si", "Si", "Si", "Si", "Si", "Si", "Si", "Si", "Si", "Si", "Si", "Ta", "Ta", "Ta", "Ta", "Ta", "Ta", "Si", "Si", "Si", "Si", "Zn", "Zn", "Zn", "Zn", "Zn", "Zn", "Zn", "Zn", "Zn", "Zn", "Zn", "Zn", "Zn", "Zn", "Zn", "Zn", "Zn", "Zn", "Zn", "Zn", "Zn", "Zn", "Zn", "Zn", "Zn", "Zn", "Zn", "Zn", "Zn", "Zn", "Zn", "Zn", "Zn", "Zn", "Zn", "Zn", "Zn", "Zn", "Zn", "Zn", "Zn", "Zn", "Zn", "Zn", "Zn", "Zn", "Zn", "Zn"], "positions_angstrom": [[0.242, -3.622, 5.619], [1.643, -8.178, 5.619], [-1.694, -4.965, 5.5], [-3.096, -0.409, 5.5], [-5.029, -3.959, 6.242], [-3.627, -8.515, 6.242], [-2.463, -2.119, 6.922], [-1.061, -6.675, 6.922], [-0.082, -1.247, 6.799], [1.32, -5.803, 6.799], [-4.948, -1.491, 7.307], [-3.546, -6.047, 7.307], [-1.096, -4.055, 8.021], [0.306, -8.611, 8.021], [-6.719, -3.316, 7.916], [-5.317, -7.872, 7.916], [-3.64, -3.614, 8.404], [-2.238, -8.169, 8.404], [-6.787, -0.78, 9.058], [-5.385, -5.336, 9.058], [-1.108, -1.497, 9.158], [0.293, -6.053, 9.158], [-3.554, -1.086, 9.733], [-2.153, -5.642, 9.733], [0.304, -3.706, 10.234], [1.706, -8.262, 10.234], [-5.333, -2.887, 10.262], [-3.931, -7.443, 10.262], [-2.172, -3.163, 10.858], [-0.78, -7.719, 10.853], [0.29, -1.161, 11.449], [1.684, -5.706, 11.442], [-5.33, -0.441, 11.447], [-3.924, -4.993, 11.459], [-2.196, -0.676, 11.953], [-0.816, -5.229, 11.969], [-3.99, -2.392, 12.542], [-2.601, -6.954, 12.553], [-6.405, -3.162, 12.629], [-5.018, -7.688, 12.59], [-0.728, -2.736, 13.27], [0.641, -7.286, 13.237], [-6.35, -0.768, 13.808], [-5.014, -5.312, 13.794], [-2.573, -4.499, 13.729], [-1.152, -9.055, 13.672], [-0.708, -0.228, 14.305], [0.578, -4.804, 14.344], [-4.963, -2.8, 14.898], [-3.663, -7.369, 14.864], [-2.558, -1.935, 14.787], [-1.221, -6.594, 14.868], [0.656, -2.343, 15.417], [1.936, -6.888, 15.359], [-7.961, -6.293, 17.142], [-5.139, -6.578, 17.526], [-10.645, -6.998, 17.313], [-10.169, -9.317, 16.186], [-7.787, -8.65, 16.244], [-4.403, -8.999, 16.982], [-8.46, -11.831, 17.188], [-6.302, -10.56, 17.014], [-2.798, -11.206, 17.506], [-6.387, -13.194, 16.456], [-3.563, -13.454, 16.886], [-9.033, -14.053, 16.22], [-9.378, -7.294, 19.454], [-6.795, -7.329, 19.409], [-4.012, -7.271, 19.604], [-10.778, -9.502, 19.368], [-8.172, -9.536, 18.674], [-5.449, -9.55, 19.322], [-9.384, -11.782, 19.595], [-6.746, -11.814, 19.334], [-4.115, -11.85, 19.492], [-8.054, -14.035, 18.877], [-5.393, -14.08, 19.376], [-2.628, -14.018, 19.41], [-8.124, -6.505, 21.716], [-5.422, -6.505, 21.716], [-10.826, -6.505, 21.716], [-9.449, -8.783, 21.716], [-6.748, -8.783, 21.716], [-4.046, -8.783, 21.716], [-8.073, -11.061, 21.716], [-5.371, -11.061, 21.716], [-2.67, -11.061, 21.716], [-6.697, -13.339, 21.716], [-3.995, -13.339, 21.716], [-9.399, -13.339, 21.716], [-9.466, -7.264, 24.086], [-6.764, -7.264, 24.086], [-4.063, -7.264, 24.086], [-10.792, -9.542, 24.086], [-8.09, -9.542, 24.086], [-5.388, -9.542, 24.086], [-9.416, -11.82, 24.086], [-6.714, -11.82, 24.086], [-4.012, -11.82, 24.086], [-8.039, -14.098, 24.086], [-5.338, -14.098, 24.086], [-2.636, -14.098, 24.086]]}, "structure_relaxed_by_DFT": {"cell_angstrom": [[-8.105, 0.0, 0.0], [2.803, -9.112, 0.0], [0.0, 0.0, 29.586]], "elements": ["Si", "Si", "Si", "Si", "Si", "Si", "Si", "Si", "Ta", "Ta", "Ta", "Ta", "Ta", "Ta", "Si", "Si", "Si", "Si", "Si", "Si", "Si", "Si", "Si", "Si", "Si", "Si", "Ta", "Ta", "Ta", "Ta", "Ta", "Ta", "Si", "Si", "Si", "Si", "Si", "Si", "Si", "Si", "Si", "Si", "Si", "Si", "Ta", "Ta", "Ta", "Ta", "Ta", "Ta", "Si", "Si", "Si", "Si", "Zn", "Zn", "Zn", "Zn", "Zn", "Zn", "Zn", "Zn", "Zn", "Zn", "Zn", "Zn", "Zn", "Zn", "Zn", "Zn", "Zn", "Zn", "Zn", "Zn", "Zn", "Zn", "Zn", "Zn", "Zn", "Zn", "Zn", "Zn", "Zn", "Zn", "Zn", "Zn", "Zn", "Zn", "Zn", "Zn", "Zn", "Zn", "Zn", "Zn", "Zn", "Zn", "Zn", "Zn", "Zn", "Zn", "Zn", "Zn"], "positions_angstrom": [[0.242, -3.622, 5.619], [1.643, -8.178, 5.619], [-1.694, -4.965, 5.5], [-3.096, -0.409, 5.5], [-5.029, -3.959, 6.242], [-3.627, -8.515, 6.242], [-2.463, -2.119, 6.922], [-1.061, -6.675, 6.922], [-0.082, -1.247, 6.799], [1.32, -5.803, 6.799], [-4.948, -1.491, 7.307], [-3.546, -6.047, 7.307], [-1.096, -4.055, 8.021], [0.306, -8.611, 8.021], [-6.719, -3.316, 7.916], [-5.317, -7.872, 7.916], [-3.64, -3.614, 8.404], [-2.238, -8.169, 8.404], [-6.787, -0.78, 9.058], [-5.385, -5.336, 9.058], [-1.108, -1.497, 9.158], [0.293, -6.053, 9.158], [-3.554, -1.086, 9.733], [-2.153, -5.642, 9.733], [0.304, -3.706, 10.234], [1.706, -8.262, 10.234], [-5.333, -2.887, 10.262], [-3.931, -7.443, 10.262], [-2.172, -3.162, 10.865], [-0.773, -7.712, 10.854], [0.301, -1.161, 11.478], [1.694, -5.706, 11.465], [-5.315, -0.437, 11.47], [-3.912, -4.991, 11.488], [-2.198, -0.67, 11.959], [-0.816, -5.224, 11.969], [-3.972, -2.386, 12.558], [-2.579, -6.936, 12.563], [-6.4, -3.177, 12.645], [-5.009, -7.706, 12.611], [-0.742, -2.719, 13.319], [0.633, -7.276, 13.261], [-6.352, -0.783, 13.828], [-5.006, -5.308, 13.833], [-2.538, -4.501, 13.762], [-1.138, -9.048, 13.703], [-0.704, -0.221, 14.325], [0.574, -4.802, 14.35], [-4.936, -2.824, 14.905], [-3.64, -7.376, 14.858], [-2.562, -1.916, 14.841], [-1.211, -6.607, 14.968], [0.648, -2.361, 15.425], [1.933, -6.92, 15.342], [-7.902, -6.293, 17.113], [-5.103, -6.546, 17.462], [-10.577, -6.956, 17.275], [-10.155, -9.318, 16.194], [-7.788, -8.654, 16.264], [-4.394, -8.969, 16.97], [-8.445, -11.769, 17.163], [-6.279, -10.549, 16.999], [-2.823, -11.198, 17.465], [-6.321, -13.196, 16.653], [-3.513, -13.468, 16.885], [-8.942, -14.028, 16.268], [-9.328, -7.294, 19.397], [-6.742, -7.297, 19.362], [-3.968, -7.286, 19.507], [-10.748, -9.492, 19.324], [-8.1, -9.541, 18.758], [-5.385, -9.539, 19.298], [-9.393, -11.778, 19.531], [-6.713, -11.83, 19.281], [-4.071, -11.86, 19.461], [-8.056, -14.028, 18.913], [-5.365, -14.067, 19.322], [-2.611, -14.035, 19.407], [-8.108, -6.502, 21.634], [-5.406, -6.502, 21.634], [-10.81, -6.502, 21.634], [-9.434, -8.78, 21.634], [-6.732, -8.78, 21.634], [-4.03, -8.78, 21.634], [-8.058, -11.058, 21.634], [-5.356, -11.058, 21.634], [-2.654, -11.058, 21.634], [-6.681, -13.336, 21.634], [-3.98, -13.336, 21.634], [-9.383, -13.336, 21.634], [-9.451, -7.262, 24.005], [-6.749, -7.262, 24.005], [-4.047, -7.262, 24.005], [-10.776, -9.54, 24.005], [-8.074, -9.54, 24.005], [-5.373, -9.54, 24.005], [-9.4, -11.818, 24.005], [-6.698, -11.818, 24.005], [-3.996, -11.818, 24.005], [-8.024, -14.096, 24.005], [-5.322, -14.096, 24.005], [-2.62, -14.096, 24.005]]}, "work_of_adhesion_is_capped": "The calculated work to part is larger than the metal's own work of cohesion, so the work of adhesion is the latter. The work to part is the interface's, and a margin of under about 0.1 J/m² doesn't settle which would break first.", "notes_on_the_results": {"warnings": ["The first layer's atoms have moved sideways against one another by 0.6 Å in rms, so that layer has turned or rearranged under the rest of the film, and the results are for that structure. In PET-MAD this placing takes 1.90 J/m² to part, against a median of 1.90 for all 16."]}, "run_times": ["search of a film's placings with PET-MAD (102 atoms): 143 s on 16 vCPUs (AMD EPYC).", "r²SCAN+rVV10 relaxation of a slab, 5 runs (48 to 102 atoms): 26 to 390 s each on 16 vCPUs (AMD EPYC, Intel Xeon)."]}